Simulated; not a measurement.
{"formula": "Y2RuGe2", "space_group": "C2/m", "property": "magnetic ground state among collinear orders", "method": {"name": "r²SCAN", "program": "dft", "known_error": "On metals with no moment on V to Ni or in an f shell in our tests, it told rightly whether a magnet has a net moment or is an antiferromagnet in 4 of 7, gave moments to 7 of 18 that have no magnetic order, and made weak magnets' moments several times too large. Its competing phases and elements may have used any of our builds. Put on one zero, their energies agreed within 0.13 meV per atom in nine of ten, but about one magnetic run in fifty ended in another state."}, "notes": ["The moments are spins alone, and a site's is that within a sphere whose radius is about 0.4 of its atom's shortest bond.", "A label such as Y2 counts that element's sites, in the structure's order.", "The polarisation is averaged over about 0.1 eV."], "caution": "Some of these results are doubtful; see the notes after them.", "values": {"magnetic_order": "ferromagnetic", "kind_of_order_is_decided_in_this_method": false, "net_moment_μB_per_formula_unit": 0.19, "magnetisation_T": 0.021, "site_moments_μB": {"Y2": 0.06}, "spin_polarisation_at_fermi_level_percent": 26, "list_of_orders": [{"order": "parallel spins", "energy_meV_per_magnetic_atom": 0}, {"order": "no moments", "energy_meV_per_magnetic_atom": 2.1}]}, "structure": {"cell": {"a": 10.766, "b": 4.279, "c": 10.181, "beta": 118.37}, "sites": [["Y", "4i", 0.0005, 0, 0.1727], ["Y", "4i", 0.1841, 0, 0.6111], ["Ru", "4i", 0.2707, 0, 0.1278], ["Ge", "4i", 0.3532, 0, 0.9353], ["Ge", "4i", 0.4893, 0, 0.6247]], "relaxed_in": "r²SCAN", "starting_structure": "a calculated one from the Materials Project"}, "ground_state": {"method": "r²SCAN", "program": "dft", "energy_above_hull_meV_per_atom": 1}, "notes_on_the_results": {"notes": ["By their coarse meshes of k-points, the list's energies can be several meV off.", "The magnetic order is undecided, since the lowest states are too close to rank with confidence. The values are for one of them. DFT often gives a metal weak moments that the real one lacks, so this one's may not be real.", "This is the lowest state found from seven collinear starts. The list's distances and energies, per magnetic atom, are from rougher runs with fewer k-points, on the structure relaxed from parallel spins. With the full k-points, and relaxed only where that promised a gain, the best other state lies 1.9 meV per magnetic atom higher. The atoms that count as magnetic here are half of the Y."]}}